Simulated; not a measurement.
{"formula": "LiPbNpCl6", "space_group": "P-31c", "property": "refractive index and optical absorption", "method": {"name": "r²SCAN+rVV10 by independent particles, moved to HSE06's gap, without excitons, local fields, phonons or spin–orbit coupling", "program": "dft", "known_error": "We have no test on magnets, and in our tests on 54 other crystals with direct gaps over 1.2 eV, it missed the refractive index measured below the gap by 3% on average."}, "notes": ["Spin–orbit coupling, which is left out, splits a partly filled f shell, and may change the gap and this spectrum markedly.", "The onsets share the error of HSE06's gap. We have no test on such magnets, and in our tests on four magnetic dioxides of actinides HSE06 missed the measured gap by 0.3 eV on average.", "The remaining notes are on the crystal's structure and ground state.", "A partly filled 5f shell has several states in r²SCAN, and a calculation can end in one that is up to 0.1 eV per atom above the lowest, with another gap and another ranking of the magnetic orders.", "The ground state's moments on neptunium are the spins alone, without the orbital moments that spin–orbit coupling brings. The real moments on neptunium, and their order, may be quite different, or they may vanish.", "r²SCAN puts the filled 5f levels of neptunium too high and the empty ones too low, so the real gap may be much wider than r²SCAN's, as it was by 1.5 to 2 eV in our tests of three dioxides.", "With spin–orbit coupling a gap in r²SCAN+rVV10 is usually too narrow, so it needn't be nearer the real one than the gap without.", "r²SCAN+rVV10 can choose the wrong magnetic order, or give one to a crystal that really has none."], "caution": "Some of these results are doubtful; see the notes after them.", "structure": {"cell": {"a": 6.79, "c": 12.369}, "sites": [["Li", "2c", "1/3", "2/3", 0.25], ["Pb", "2b", 0, 0, 0], ["Np", "2d", "2/3", "1/3", 0.25], ["Cl", "12i", 0.0199, 0.3634, 0.1299]], "relaxed_in": "r²SCAN+rVV10", "starting_structure": "a calculated one from the Alexandria database"}, "values": {"refractive_index_at_long_wavelengths": 1.83, "electronic_permittivity": 3.35, "refractive_index_at_589_nm": 1.87, "refractive_index_at_589_nm_by_polarisation": {"across c": 1.88, "along c": 1.85}, "birefringence_at_long_wavelengths": 0.04, "birefringence_at_589_nm": 0.047, "abbe_number": 31, "onset_of_direct_absorption_at_1_per_μm_eV": 4.29, "onset_above_band_gap_eV": 0.64, "onset_of_direct_absorption_at_10_per_μm_eV": 4.5, "direct_absorption_at_589_nm_per_μm": 0, "efficiency_of_an_ideal_solar_cell_0.5_μm_thick_by_direct_absorption_percent": 0.1}, "ground_state": {"method": "r²SCAN+rVV10", "program": "dft", "energy_above_hull_meV_per_atom": 80, "magnetic_order": "antiferromagnetic", "kind_of_order_is_decided_in_this_method": false}, "notes_on_the_results": {"notes": ["Every transition is moved up by 1.78 eV, which makes the least direct gap 3.67 eV, as in HSE06. That is also its band gap, to within 0.02 eV.", "The transition across r²SCAN+rVV10's least direct gap is forbidden or nearly so: its Kane energy 2|p|²/m is under 0.01 eV. The first transition at that point whose mean Kane energy is 1 eV or more lies 3.04 eV higher.", "Direct absorption that is under 1 per μm, but can still matter in a thick piece, begins at the least direct gap of 3.67 eV.", "Some polarisation reaches 1 per μm at 3.99 eV, but from 4.01 to 4.27 eV none does, and only at 4.39 eV do they all. By axis, it is first reached at 4.30 eV across c and 4.28 eV along c. In between, the strongest absorption falls back to 0.00 per μm, at 4.21 eV.", "Up to 11 eV, the mean ε₂, smoothed by 0.1 eV, has peaks of 1.1 at 4.6 eV, 0.60 at 5.5 eV, 3.9 at 6.9 eV and 6.0 at 7.9 eV.", "In a magnet one shift for all transitions is crude, and those within an ion's own shell, which colour many such crystals, are missing. Its magnetic order, with its orbitals, has less symmetry than the given structure, and so adds to any difference between polarisations. Domains, or warmth, would average that part out. With Pb and Np, spin–orbit coupling could lower the edge by anything from almost nothing to about 1.2 eV, and no value from this spectrum is corrected for that. If p, d or f levels of Pb and Np form a band edge, spin–orbit coupling mixes them, which can brighten a weak or forbidden transition, though not one that parity forbids, and can shrink the spread between polarisations. r²SCAN+rVV10 misplaces the f levels of Np, so the transitions from or to them are unreliable.", "The order of its spins splits polarisations that the given structure makes alike, so the spread of the onsets is unsure, and the birefringence may owe something to that order.", "A weaker band lies below the main absorption, and the onset at 1 per μm may be either's.", "The remaining notes are on the crystal's structure and ground state.", "The magnetic order is undecided, since the states that were compared may fill their orbitals differently.", "An earlier run with moments ended about 60 meV per atom below the ground state that is given, in a state of the electrons that the final runs didn't find again. So the crystal's energy is probably too high by about that, and the differences between its magnetic orders are in doubt.", "In its magnetic order, a distortion strains the crystal by up to 0.9% and shifts atoms by up to 0.04 Å, which is averaged out in the structure that is given.", "The ground state's band edges weren't searched for again with spin–orbit coupling, so its gap with that may be too wide."]}, "run_times": {"this_property": ["HSE06 single point with band energies, 2 runs (36 atoms, 6 k-points, bands at 7 k-points, spin-polarised): 25 to 44 min each on 32 vCPUs (Intel Xeon).", "PBEsol+U single point, 2 runs (36 atoms, 4 k-points, spin-polarised): 27 s to 8.4 min each on 4 vCPUs (Intel Xeon).", "PBEsol+U search for the lowest filling of the orbitals (36 atoms, 4 k-points, spin-polarised, light settings): 15 min on 4 vCPUs (Intel Xeon).", "r²SCAN+rVV10 single point with independent-particle optics, 2 runs (36 atoms, 54 k-points, spin-polarised): 5.8 min (1 k-point for the optics, 113 empty bands) and 1.7 h (223 empty bands, k·p interpolation between the k-points) on 16 vCPUs (Intel Xeon).", "Together these used 67 vCPU-hours."]}}